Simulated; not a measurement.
{"formula": "HgCdTe2", "space_group": "Cm", "property": "phonon spectrum", "method": {"name": "harmonic phonons by finite displacements in r²SCAN+rVV10", "program": "The DFT code for the forces and phonopy 4.13 for the interpolation, with our own scripts for the force constants and sums", "known_error": "In our tests of r²SCAN on insulators without moments, the highest optical frequency at Γ, without any longitudinal shift, was typically 1.3% from the measured one (91 crystals) and the entropy at 298 K 1.2% (62), with nine in ten within about 6 and 4%, but one soft polar mode was 30% too low."}, "notes": ["The force constants are from frozen waves at 6 distinct wavevectors, on a superlattice that is at least 9 Å across.", "The LO–TO splitting is from Born charges and ε∞ found by perturbation theory with r²SCAN.", "The optical frequencies at Γ are without the shift of the longitudinal modes.", "The sums over the modes are given whether or not the crystal survives to each temperature, and leave out anharmonicity and thermal expansion.", "An instability between the calculated wavevectors could be missed, as could a weak one to a uniform strain.", "The Debye temperature is that of a Debye spectrum with the same mean frequency, and can lie far from the usual one, which rests on the sound waves.", "The dispersion's lines are in the reciprocal axes of the conventional cell, and run from Γ up to the wave that doubles the primitive cell. A point with * is interpolated, which is least sure for the lowest branches, and can make a real mode imaginary. At ζ = 0 the longitudinal modes have their shift for that direction. On a superlattice under 10 Å across, a low mode with * can be off by half or more, as one was in our test of HfVGe. Here the interpolation may well make the lowest modes too soft.", "Wavevectors q are in the reciprocal axes of the conventional cell.", "The values leave out spin–orbit coupling.", "The remaining notes are on the crystal's structure and ground state.", "The ground state's two gaps alone don't show whether spin–orbit coupling has inverted the bands.", "With spin–orbit coupling a gap in r²SCAN+rVV10 is usually too narrow, unless the bands are inverted, so it needn't be nearer the real one than the gap without."], "caution": "Some of these results are doubtful; see the notes after them.", "structure": {"cell": {"a": 15.299, "b": 4.614, "c": 7.979, "beta": 100.05}, "sites": [["Hg", "2a", 0, 0, 0], ["Hg", "2a", 0.25, 0, 0.7497], ["Cd", "2a", 0.5001, 0, 0.4996], ["Cd", "2a", 0.7501, 0, 0.2491], ["Te", "2a", 0.1878, 0, 0.0629], ["Te", "2a", 0.4376, 0, 0.812], ["Te", "2a", 0.6872, 0, 0.5613], ["Te", "2a", 0.9374, 0, 0.3134]], "relaxed_in": "r²SCAN+rVV10", "starting_structure": "a calculated one from the Alexandria database"}, "values": {"has_imaginary_modes": false, "highest_frequency_cm-1": 158, "optical_frequencies_at_gamma_cm-1": [18, 20, 24, 28, 34, 35, 85, 90, 97, 116, 119, 123, 124, 125, 137, 139, 142, 146, 147, 150, 151], "highest_longitudinal_frequency_at_gamma_cm-1": 158, "frequencies_at_zone_boundary_cm-1": {"q = (1/2, 1/2, 1/2)": [15, 18, 19, 21, 27, 28, 38, 38, 85, 91, 97, 109, 124, 128, 130, 130, 132, 133, 142, 144, 146, 146, 151, 152], "q = (1, 0, 0)": [16, 17, 17, 19, 22, 24, 24, 25, 65, 65, 91, 103, 117, 123, 124, 128, 130, 131, 142, 144, 145, 148, 152, 153], "q = (1, 0, 1/2)": [19, 19, 25, 26, 27, 31, 33, 35, 68, 75, 79, 88, 118, 124, 125, 129, 131, 133, 144, 147, 147, 148, 151, 153], "q = (0, 0, 1/2)": [19, 20, 22, 27, 28, 31, 35, 39, 54, 62, 89, 96, 118, 122, 124, 127, 128, 132, 145, 146, 148, 148, 154, 156], "q = (1/2, 1/2, 0)": [20, 22, 28, 31, 33, 36, 41, 41, 81, 89, 95, 103, 124, 124, 126, 130, 135, 137, 140, 144, 148, 149, 153, 154]}, "dispersion_cm-1": {"(ζ, 0, 0)": {"ζ = 0": [0, 0, 0, 18, 20, 24, 29, 34, 36, 85, 90, 97, 116, 121, 124, 125, 134, 137, 141, 143, 146, 147, 150, 158], "ζ = 1/4*": [6, 6, 17, 18, 20, 24, 28, 32, 35, 85, 91, 98, 116, 121, 124, 125, 134, 137, 141, 143, 145, 147, 151, 158], "ζ = 1/2*": [11, 12, 17, 19, 23, 28, 28, 30, 37, 82, 90, 100, 117, 123, 123, 125, 133, 135, 141, 143, 145, 148, 151, 156], "ζ = 3/4*": [15, 16, 17, 19, 23, 24, 26, 26, 52, 75, 90, 102, 117, 123, 124, 126, 131, 133, 141, 144, 145, 148, 151, 154], "ζ = 1": [16, 17, 17, 19, 22, 24, 24, 25, 65, 65, 91, 103, 117, 123, 124, 128, 130, 131, 142, 144, 145, 148, 152, 153]}, "(0, ζ, 0)": {"ζ = 0": [0, 0, 0, 18, 20, 25, 29, 34, 35, 85, 90, 97, 119, 123, 124, 125, 130, 137, 139, 142, 147, 150, 151, 156], "ζ = 1/4*": [15, 17, 19, 28, 30, 37, 39, 48, 51, 87, 92, 98, 123, 123, 124, 128, 133, 134, 139, 140, 149, 149, 153, 156], "ζ = 1/2*": [18, 21, 25, 30, 36, 37, 40, 42, 80, 91, 94, 103, 122, 125, 127, 131, 135, 136, 140, 144, 148, 149, 153, 154], "ζ = 3/4*": [12, 16, 20, 26, 32, 35, 43, 45, 71, 72, 91, 100, 123, 125, 127, 128, 133, 134, 140, 140, 148, 149, 153, 153], "ζ = 1": [16, 17, 17, 19, 22, 24, 24, 25, 65, 65, 91, 103, 117, 123, 124, 128, 130, 131, 142, 144, 145, 148, 152, 153]}, "(0, 0, ζ)": {"ζ = 0": [0, 0, 0, 18, 20, 24, 29, 34, 35, 86, 90, 98, 116, 121, 124, 125, 129, 138, 142, 146, 147, 149, 151, 154], "ζ = 1/8*": [6, 8, 16, 18, 23, 24, 29, 34, 35, 83, 90, 98, 117, 121, 124, 126, 129, 136, 144, 145, 147, 149, 151, 155], "ζ = 1/4*": [13, 14, 19, 25, 28, 30, 31, 34, 36, 77, 89, 99, 117, 121, 124, 126, 128, 133, 145, 146, 147, 149, 151, 156], "ζ = 3/8*": [18, 18, 20, 27, 29, 31, 34, 38, 45, 69, 89, 97, 118, 122, 124, 127, 128, 132, 145, 147, 147, 148, 153, 156], "ζ = 1/2": [19, 20, 22, 27, 28, 31, 35, 39, 54, 62, 89, 96, 118, 122, 124, 127, 128, 132, 145, 146, 148, 148, 154, 156]}}, "density_of_states": {"bin_width_cm-1": 10, "percent_of_modes": [1, 7, 12, 10, 4, 1, 1, 2, 4, 6, 2, 1, 16, 9, 15, 9]}, "mean_frequency_cm-1": 92, "mean_frequency_by_element_cm-1": {"Hg": 58, "Cd": 94, "Te": 108}, "debye_temperature_of_the_mean_frequency_K": 177, "widest_gap_cm-1": 7, "branch_groups": [{"branches": 12, "range_cm-1": [0, 109], "kinetic_energy_percent": {"Hg": 41, "Te": 31, "Cd": 28}}, {"branches": 12, "range_cm-1": [116, 158], "kinetic_energy_percent": {"Te": 69, "Cd": 22}}], "zero_point_energy_meV_per_atom": 17.1, "vibrational_free_energy_meV_per_atom": {"50 K": 14, "100 K": 3, "200 K": -33, "298 K": -81, "600 K": -273, "1000 K": -587}, "vibrational_entropy_J_per_K_mol_atoms": {"50 K": 13.9, "100 K": 26.4, "200 K": 42.0, "298 K": 51.7, "600 K": 68.9, "1000 K": 81.6}, "isochoric_heat_capacity_J_per_K_mol_atoms": {"50 K": 14.4, "100 K": 20.9, "200 K": 23.8, "298 K": 24.4, "600 K": 24.8, "1000 K": 24.9}, "isochoric_specific_heat_at_298_K_J_per_g_K": 0.172, "mean_on_site_force_constant_N_per_m": {"Hg": 62, "Cd": 76, "Te": 103}, "rms_displacement_along_one_axis_at_298_K_Å": null, "rms_displacement_along_one_axis_at_0_K_Å": null, "rms_displacement_by_axis_at_298_K_Å": null}, "ground_state": {"method": "r²SCAN+rVV10", "program": "dft", "energy_above_hull_meV_per_atom": 5, "magnetic_order": "none"}, "notes_on_the_results": {"notes": ["No mode is imaginary at the wavevectors that were calculated. Between them the interpolation dips to 11i cm⁻¹ in a few modes, which is probably its own error. Calculated directly at q = (1/5, 1/5, 1/5), where it gave 10i, the lowest mode is 17 cm⁻¹. The interpolation dips at q = (1, 1/3, −1/3) too, where there is no direct result.", "The zone's boundary is listed only where a wave doubles the cell. The softest mode there has 74% of its kinetic energy on Hg and 23% on Te. Hg moves furthest.", "The displacements are unsettled and may be far off, and the sums at 50 to 200 K are less sure than the rest, since they rest on the longest waves, which the interpolation makes too soft.", "The remaining notes are on the crystal's structure and ground state.", "In r²SCAN+rVV10, a gap as narrow as this crystal's is often half the real one, or less."]}, "run_times": {"this_property": ["r²SCAN+rVV10 single point, 156 runs: from 15 s (8 atoms, 192 k-points) to 5.1 min (40 atoms, 50 k-points) on 16 vCPUs, summing to 2.9 h.", "r²SCAN DFPT permittivity and Born charges with their ground state (8 atoms, 128 k-points, 507-point k-mesh for the density and further k-points of its own for the field's response): 1.9 min on 16 vCPUs (AMD EPYC).", "phonopy, phonon spectrum and thermal properties from given force constants (8 atoms): 2 s on 4 vCPUs (AMD EPYC).", "phonopy, phonon density of states from given force constants (8 atoms): 2 s on 4 vCPUs (AMD EPYC).", "phonopy, phonon dispersion from given force constants (8 atoms): 1 s on 4 vCPUs (AMD EPYC).", "Together these used 47 vCPU-hours."]}}